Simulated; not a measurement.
{"formula": "AgGaS2", "space_group": "Pna2_1", "property": "relaxed structure and formation energy", "method": {"name": "r²SCAN", "program": "dft", "known_error": "On compounds other than oxides and halides in our tests, it missed measured formation enthalpies by 0.06 eV per atom and volumes by 1.6% on average. Its competing phases and elements may have used any of our builds. Put on one zero, their energies agreed within 0.13 meV per atom in nine of ten, but about one magnetic run in fifty ended in another state."}, "notes": ["A learned potential took the relaxation's first steps, and DFT finished it. No distortion of lower symmetry was looked for, except any that an order of spins or orbitals brings, so the crystal may be unstable against one.", "The hull is built from a list of measured and predicted phases of these elements, in the same method. Most of those were relaxed by a learned potential and then loosely by DFT, which in a few left the potential's cell as it was.", "In our tests the cohesive energies of 22 transition metals missed by 0.4 eV per atom on average, and a compound carries its elements' errors in proportion.", "A label such as S1 counts that element's sites, in the structure's order.", "The formation energy is relative to fcc Ag, α-Ga and orthorhombic S₈.", "r²SCAN puts Cu's and Ag's filled d levels too high, so such a compound's gap is typically 0.6 to 1.1 eV too narrow, and can close."], "structure": {"cell": {"a": 6.631, "b": 8.043, "c": 6.478}, "sites": [["Ag", "4a", 0.0856, 0.1263, 0], ["Ga", "4a", 0.0689, 0.6261, 0.008], ["S", "4a", 0.0589, 0.6083, 0.6545], ["S", "4a", 0.1001, 0.1404, 0.6097]], "relaxed_in": "r²SCAN", "before_relaxation": {"source": "a guess, made by putting other elements into another crystal's structure, and relaxing or resizing it with learned potentials", "space_group": "Pna2_1", "cell": {"a": 6.702, "b": 7.975, "c": 6.47}, "sites": [["Ag", "4a", 0.0893, 0.1245, 0], ["Ga", "4a", 0.068, 0.6267, 0.0083], ["S", "4a", 0.06, 0.6097, 0.654], ["S", "4a", 0.1032, 0.1392, 0.6092]]}}, "values": {"formation_energy_eV_per_atom": -0.631, "energy_above_hull_meV_per_atom": 0, "cohesive_energy_eV_per_atom": 3.54, "band_gap_eV": 1.71, "gap_is_direct": true, "least_direct_gap_eV": 1.71, "density_g_per_cm3": 4.65, "volume_Å3_per_atom": 21.59, "magnetic_order": "none", "dimensions_of_bonding": 3, "is_polar": true, "nearest_neighbours_Å": {"Ga–S": 2.27, "Ag–S": 2.53}, "neighbours": {"Ag": "4 S (1 at 2.53, 1 at 2.55 and 2 at 2.57 Å) [AgS₄ tetrahedron, angles 104 to 114°]", "Ga": "4 S at 2.27 to 2.30 Å [GaS₄ tetrahedron, angles 106 to 112°]", "S1": "2 Ga at 2.27 and 2.30 Å (119° apart) and 2 Ag at 2.55 and 2.57 Å", "S2": "2 Ga at 2.28 and 2.29 Å (115° apart) and 2 Ag at 2.53 and 2.57 Å"}, "shortest_distances_of_other_pairs_Å": {"Ag–Ga": 3.79, "Ag–Ag": 3.87, "Ga–Ga": 3.87}, "lowest_mixture_of_other_formulas": [{"formula": "Ga2S3", "space_group": "Cc", "share_of_atoms": 0.556, "formation_energy_eV_per_atom": -0.813, "structure_is_from": "the Materials Project"}, {"formula": "Ag9GaS6", "space_group": "P1", "share_of_atoms": 0.444, "formation_energy_eV_per_atom": -0.252, "structure_is_by_analogy": true}], "energy_above_that_mixture_meV_per_atom": -68}, "measured": ["Measured on AgGaS2 (Pna21): band gap 2.7 eV (nanostructure, 295 K, optical absorption).", "Measured on AgGaS2 (chalcopyrite, I-42d): density 4.72 g/cm³ (X-ray).", "Measured on AgGaS2 (I-42d): formation enthalpy -302.8 kJ/mol (298 K, EMF).", "Measured on AgGaS2 (I-42d): formation enthalpy -302.8 kJ/mol, or -0.7846 eV/atom (298 K, EMF).", "Measured on GaAgS2 (I-42d): volume 21.30 Å³/atom (diffraction)."], "notes_on_the_results": {"notes": ["Through its 4 S, Ag shares corners with 4 Ag (Ag–S–Ag 98 to 103°) and 8 Ga. Through its 4 S, Ga shares corners with 8 Ag and 4 Ga (Ga–S–Ga 115 to 119°).", "Another structure of this formula, one from the Materials Project in space group I-42d, lies 3 meV per atom below the crystal, which counts as a tie, and has nearly the same volume.", "The relaxed crystal is itself among the listed phases, one built by analogy with a form of AgInS₂.", "No moments survive from a start with parallel spins.", "The band gap is direct, at Γ."]}, "run_times": {"relaxation_and_ground_state": ["The learned potential PET-MAD, first guess at the structure, which DFT may not use (16 atoms): 18 s on 4 vCPUs (AMD EPYC).", "r²SCAN single point, 2 runs (16 atoms): 23 s (36 k-points, spin-polarised) and 30 s (120 k-points) on 4 vCPUs (AMD EPYC).", "r²SCAN relaxation (16 atoms, 36 k-points, 4 steps): 19 s on 4 vCPUs (AMD EPYC).", "r²SCAN single point with band energies (16 atoms, 36 k-points, bands at 66 k-points): 15 s on 16 vCPUs (AMD EPYC).", "r²SCAN single point with band energies (16 atoms, 36 k-points, bands at 4 k-points): 16 s on 4 vCPUs (AMD EPYC).", "Together these used 11 vCPU-minutes."]}}